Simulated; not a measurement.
{"formula": "LaHfZn17", "space_group": "R3m", "property": "electric field gradients and quadrupole couplings", "method": {"name": "r²SCAN", "program": "dft", "known_error": "In our tests on 74 crystals, 83 quadrupole couplings of various elements lay typically 10% from the measured ones, and within 25% four times in five, though small ones can be far off."}, "notes": ["The gradients are for atoms at rest. Vzz is the tensor's principal value of largest size. A coupling is the size of eQVzz/h, for the isotope's tabulated quadrupole moment Q (Stone, IAEA, INDC(NDS)-0833, 2021). A site's number counts its element's sites in the structure's order.", "Spin–orbit coupling is left out, which can move the gradients at and beside Hf. In our tests it moved some heavy elements' by next to nothing, and Bi's in Bi₂Se₃ by over half."], "caution": "Some of these results are doubtful; see the notes after them.", "structure": {"cell": {"a": 8.852, "c": 12.933}, "sites": [["La", "3a", 0, 0, 0.0004], ["Hf", "3a", 0, 0, 0.3325], ["Zn", "3a", 0, 0, 0.5584], ["Zn", "3a", 0, 0, 0.7572], ["Zn", "9b", 0.1681, 0.8319, 0.1483], ["Zn", "9b", 0.1702, 0.8298, 0.4991], ["Zn", "9b", 0.1768, 0.8232, 0.8456], ["Zn", "18c", 0.0399, 0.3684, 0.3308]], "relaxed_in": "r²SCAN", "starting_structure": "a calculated one from the Alexandria database"}, "values": {"sites": {"La": {"Vzz_1e21_V_per_m2": -0.62, "asymmetry": 0.0, "Vzz_axis": "along c (towards a neighbouring Zn)", "isotope": "139La", "quadrupole_coupling_size_MHz": 3.1, "highest_NQR_line_MHz": 0.665}, "Hf": {"Vzz_1e21_V_per_m2": -2.54, "asymmetry": 0.0, "isotope": "177Hf", "quadrupole_coupling_size_MHz": 207, "highest_NQR_line_MHz": 44.4}, "Zn1": {"Vzz_1e21_V_per_m2": -3.61, "asymmetry": 0.0, "isotope": "67Zn", "quadrupole_coupling_size_MHz": 10.7, "highest_NQR_line_MHz": 3.2}, "Zn2": {"Vzz_1e21_V_per_m2": -2.73, "asymmetry": 0.0, "isotope": "67Zn", "quadrupole_coupling_size_MHz": 8.04, "highest_NQR_line_MHz": 2.41}, "Zn3": {"Vzz_1e21_V_per_m2": 1.64, "asymmetry": 0.14, "isotope": "67Zn", "quadrupole_coupling_size_MHz": 4.84, "highest_NQR_line_MHz": 1.45}, "Zn4": {"Vzz_1e21_V_per_m2": -1.27, "asymmetry": 0.28, "isotope": "67Zn", "quadrupole_coupling_size_MHz": 3.75, "highest_NQR_line_MHz": 1.11}, "Zn5": {"Vzz_1e21_V_per_m2": 1.34, "asymmetry": 0.09, "isotope": "67Zn", "quadrupole_coupling_size_MHz": 3.94, "highest_NQR_line_MHz": 1.18}, "Zn6": {"Vzz_1e21_V_per_m2": -3.23, "asymmetry": 0.64, "isotope": "67Zn", "quadrupole_coupling_size_MHz": 9.52, "highest_NQR_line_MHz": 2.67}}}, "ground_state": {"method": "r²SCAN", "program": "dft", "energy_above_hull_meV_per_atom": 40, "magnetic_order": "none"}, "notes_on_the_results": {"notes": ["At La, a coarser mesh of k-points changes the gradient by 9%.", "At Hf, Zn1, Zn2, Zn3, Zn4, Zn5 and Zn6, a coarser mesh of k-points may change the gradient by up to a quarter, or by 0.04 × 10²¹ V/m² where it is small."]}, "run_times": {"this_property": ["r²SCAN single point with electric field gradients, 2 runs (19 atoms): 39 s (400 k-points) and 91 s (704 k-points) on 16 vCPUs (Intel Xeon)."]}}